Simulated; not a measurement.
{"formula": "Y3Pt8Au", "space_group": "R3m", "property": "electric field gradients and quadrupole couplings", "method": {"name": "r²SCAN", "program": "dft", "known_error": "These runs use's own PAW data, which differ from the ground state's."}, "notes": ["The gradients are for atoms at rest. Vzz is the tensor's principal value of largest size. A coupling is the size of eQVzz/h, for the isotope's tabulated quadrupole moment Q (Stone, IAEA, INDC(NDS)-0833, 2021). A site's number counts its element's sites in the structure's order.", "Spin–orbit coupling is left out, which can move the gradients at and beside Pt and Au. In our tests it moved some heavy elements' by next to nothing, and Bi's in Bi₂Se₃ by over half."], "structure": {"cell": {"a": 5.365, "c": 26.41}, "sites": [["Y", "3a", 0, 0, 0], ["Y", "3a", 0, 0, 0.1308], ["Y", "3a", 0, 0, 0.5204], ["Pt", "3a", 0, 0, 0.3207], ["Pt", "3a", 0, 0, 0.8207], ["Pt", "9b", 0.1664, 0.8336, 0.4053], ["Pt", "9b", 0.1685, 0.8315, 0.9029], ["Au", "3a", 0, 0, 0.6382]], "relaxed_in": "r²SCAN", "starting_structure": "a calculated one from the Alexandria database"}, "values": {"sites": {"Y1": {"Vzz_1e21_V_per_m2": 1.64, "asymmetry": 0.0}, "Y2": {"Vzz_1e21_V_per_m2": 0.91, "asymmetry": 0.0}, "Y3": {"Vzz_1e21_V_per_m2": 2.98, "asymmetry": 0.0}, "Pt1": {"Vzz_1e21_V_per_m2": -20.2, "asymmetry": 0.0}, "Pt2": {"Vzz_1e21_V_per_m2": -25.2, "asymmetry": 0.0}, "Pt3": {"Vzz_1e21_V_per_m2": -25.3, "asymmetry": 0.23}, "Pt4": {"Vzz_1e21_V_per_m2": -26.2, "asymmetry": 0.05}, "Au": {"Vzz_1e21_V_per_m2": -1.36, "asymmetry": 0.0, "Vzz_axis": "along c (towards a neighbouring Y)", "isotope": "197Au", "quadrupole_coupling_size_MHz": 18.0, "highest_NQR_line_MHz": 8.98}}}, "ground_state": {"method": "r²SCAN", "program": "dft", "energy_above_hull_meV_per_atom": 15, "magnetic_order": "none"}, "notes_on_the_results": {"notes": ["By Löwdin's projections in the DFT code, Au's d orbitals hold 9.71 electrons, and dxy + dx²−y² − (dxz + dyz)/2 − dz² is +0.01, with z along the axis of Vzz. These counts move charge from anions to cations, so they compare only between sites with like neighbours, and to about 0.03 electron. A positive imbalance makes Vzz more positive, but uneven p orbitals, which aren't counted, often outweigh it.", "The gradient at Pt1, Pt2, Pt3 and Pt4 is what is left of large parts that cancel.", "The gradient at Au is less sure than the known error says. Those of linear gold(I) were 11 to 38% too small, and those of square-planar gold(III) up to 1.9 mm/s off, most of all where the measured one is near zero.", "At Y1, Y2, Y3, Pt1, Pt2, Pt3 and Pt4, a coarser mesh of k-points may change the gradient by up to a quarter, or by 0.04 × 10²¹ V/m² where it is small.", "We haven't compared a gradient at Pt1, Pt2, Pt3 and Pt4 with measurement, so the known error doesn't cover it."]}, "run_times": {"this_property": ["r²SCAN single point with electric field gradients (12 atoms, 864 k-points): 80 s on 4 vCPUs (Intel Xeon).", "r²SCAN single point with electric field gradients on a coarser k-mesh as a check (12 atoms, 500 k-points): 67 s on 4 vCPUs (Intel Xeon).", "r²SCAN single point (12 atoms, 500 k-points): 89 s on 4 vCPUs (Intel Xeon).", "Together these used 16 vCPU-minutes."]}}